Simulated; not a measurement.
{"formula": "Zr3Cu", "space_group": "P4/mmm", "property": "surface energy and work function", "of": {"face": "(0 0 1)", "terminations": ["Cu, with Zr at 1.74 Å beneath it as cut", "Zr, with Zr at 2.24 Å and Zr at 4.47 Å beneath it as cut"]}, "method": {"name": "r²SCAN on a slab", "program": "dft", "known_error": "In our r²SCAN tests, work functions were 0.2 eV too low on average and up to 0.7 (37 faces of 16 crystals), and five elements' mean surface energies within 21% of measurement; compounds' are untested."}, "notes": ["The surface stress is rough: in our test on one face of a metal, it went from 0.8 to 1.9 N/m with the mesh and the thickness.", "The cut breaks 39.3 Zr–Cu (2.85 Å) and 9.8 Zr–Zr (3.49 Å) bonds per nm², for the two new faces together.", "The slab's two sides differ, so its energy and stress are their means, and any pair of numbers is in the order of the terminations.", "The slab is bare and stoichiometric. A learned potential (PET-OMat) chose its cut and starting positions, from which r²SCAN relaxed it, with its middle held. A reconstruction may have been missed, and no other thickness was tried."], "structure": {"cell": {"a": 3.19, "c": 7.958}, "sites": [["Zr", "1a", 0, 0, 0], ["Zr", "2h", 0.5, 0.5, 0.281], ["Cu", "1b", 0, 0, 0.5]], "relaxed_in": "r²SCAN", "starting_structure": "a calculated one from the Alexandria database", "slab": {"atoms": 8, "thickness_A": 15.9, "surface_cell": {"a": 3.19, "b": 3.19, "gamma": 90.0}}}, "values": {"mean_surface_energy_J_per_m2": 1.8, "work_function_eV": [4.32, 3.74], "mean_tensile_surface_stress_averaged_over_directions_N_per_m": 1.1, "outer_atoms_move_out_from_slab_middle_A": [{"Cu": -0.13}, {"Zr": -0.09}]}, "ground_state": {"method": "r²SCAN", "program": "dft", "energy_above_hull_meV_per_atom": 25, "magnetic_order": "none"}, "notes_on_the_results": {"notes": ["Another cut of this face gives 1.83 J/m², as the mean of its two sides."]}, "run_times": {"this_property": ["The learned potential PET-OMat, first guess at the structure, which DFT may not use (4 atoms): 9 s on 4 vCPUs (AMD EPYC).", "The learned potential PET-OMat, screening and relaxations of candidate slabs, 3 runs (at most 112 atoms): from 33 s (1 face) to 3.9 min (14 faces) on 16 vCPUs (AMD EPYC), summing to 5.2 min.", "r²SCAN relaxation in a fixed cell, 3 runs (cell with vacuum): from 28 s (28 atoms, 40 k-points, 5 steps) to 1.7 min (20 atoms, 60 k-points, 6 steps) on 16 vCPUs, summing to 3.0 min.", "r²SCAN relaxation in a fixed cell, 2 runs (8 atoms, 144 k-points, cell with vacuum): 43 s (5 steps) and 46 s (4 steps) on 4 vCPUs (Intel Xeon).", "r²SCAN single point, 3 runs (cell with vacuum): from 28 s (20 atoms, 119 k-points) to 53 s (40 atoms, 68 k-points) on 16 vCPUs (AMD EPYC), summing to 1.9 min.", "r²SCAN single point, 6 runs: from 25 s (4 atoms, 2,601 k-points) to 65 s (8 atoms, 1,428 k-points) on 4 vCPUs, summing to 4.4 min.", "Together these used 3.1 vCPU-hours.", "These runs were for 5 cuts of its faces together."]}}